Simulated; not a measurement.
{"formula": "ZrTiSi", "space_group": "P4/nmm", "property": "Bader charges", "method": {"name": "r²SCAN, with Bader's analysis of the density", "program": "our DFT code", "known_error": "In our tests on over 100 crystals, our DFT code's and VASP's mean charges of an element differed by 0.01 e in the median, and by about 0.3 e at most, in perchlorates, where our DFT code's match a calculation with all the electrons."}, "notes": ["A Bader charge is not an oxidation state: in a salt it's usually smaller, and in an alloy it also counts how the atoms share the space.", "Our own script averages the atoms' charges, and gives any maximum of the density on a bond between two like atoms of a non-metal or metalloid to those atoms.", "Electrons between the atoms, as in an electride, count as an atom's unless the density has a maximum there.", "The remaining notes are on the crystal's structure and ground state.", "r²SCAN can give a metal moments that are too large, or that the real one lacks, and can choose the wrong order."], "caution": "The crystal's structure or ground state is in some doubt; see the notes after the results.", "values": {"mean_charges_e": {"Zr": 1.33, "Ti": 0.8, "Si": -2.13}, "mean_basin_volumes_Å3": {"Zr": 15.9, "Ti": 12.6, "Si": 24.6}}, "structure": {"origin_choice": 2, "cell": {"a": 3.8, "c": 7.361}, "sites": [["Zr", "2c", 0.25, 0.25, 0.3588], ["Ti", "2a", 0.75, 0.25, 0], ["Si", "2c", 0.25, 0.25, 0.7422]], "relaxed_in": "r²SCAN", "starting_structure": "a calculated one from the Open Quantum Materials Database"}, "ground_state": {"method": "r²SCAN", "program": "our DFT code", "energy_above_hull_meV_per_atom": 9, "magnetic_order": "antiferromagnetic", "kind_of_order_is_decided_in_this_method": false}, "notes_on_the_results": {"notes": ["The remaining notes are on the crystal's structure and ground state.", "The crystal lies 9 meV per atom above another structure of this formula, one from OQMD in space group P-62m.", "The magnetic order is undecided, since the lowest states are too close to rank with confidence.", "In its magnetic order, a distortion strains the crystal by up to 0.4% and shifts atoms by up to 0.01 Å, which is averaged out in the structure that is given."]}, "run_times": {"this_property": ["Our DFT code, r²SCAN single point with Bader charges (24 atoms, 256 k-points, spin-polarised): 66 s on 16 vCPUs (AMD EPYC)."]}}